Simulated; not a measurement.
{"formula": "La2PtCu3Sn4", "space_group": "P-4m2", "property": "plasma frequency and Fermi velocity", "method": {"name": "r²SCAN", "program": "The DFT code and BoltzTraP2 26.3.1", "known_error": "In our tests on 28 metals, its plasma frequencies missed the measured ones by 13% in the median and were mostly too high, most of all in the magnets Fe and FeSn, at 1.7 and 2.6 times the measured."}, "notes": ["BoltzTraP2 interpolated the bands from 1507 irreducible k-points. The sums over the Fermi surface are at 300 K, without spin–orbit coupling. The plasma frequency is Drude's, unscreened. All electrons are taken to have one mean free path λ, which isn't calculated. Correlations that make electrons heavier are left out."], "structure": {"cell": {"a": 4.554, "c": 10.535}, "sites": [["La", "2g", 0, 0.5, 0.2402], ["Pt", "1a", 0, 0, 0], ["Cu", "1b", 0.5, 0.5, 0], ["Cu", "2g", 0, 0.5, 0.6296], ["Sn", "1c", 0.5, 0.5, 0.5], ["Sn", "1d", 0, 0, 0.5], ["Sn", "2g", 0, 0.5, 0.8713]], "relaxed_in": "r²SCAN", "starting_structure": "a calculated one from the Alexandria database"}, "values": {"plasma_frequency_eV": 4.19, "rms_fermi_velocity_1e5_m_per_s": 5.87, "resistivity_times_mean_free_path_1e-16_ohm_m2": 17.4, "lowest_plasma_frequency_eV": 3.45, "highest_plasma_frequency_eV": 4.52, "resistivity_times_mean_free_path_along_best_axis_1e-16_ohm_m2": 15.1, "resistivity_times_mean_free_path_along_worst_axis_1e-16_ohm_m2": 24.6}, "ground_state": {"method": "r²SCAN", "program": "dft", "energy_above_hull_meV_per_atom": 32, "magnetic_order": "none"}, "notes_on_the_results": {"notes": ["The plasma frequency is 4.52 eV in the ab plane and 3.45 along c, with a root mean square of 4.19. On their own k-mesh, these sums have 0.43 states per eV and atom at the Fermi level.", "The resistivity times λ is 15.1 × 10⁻¹⁶ Ω m² in the ab plane and 24.6 along c, with a harmonic mean of 17.4."]}, "run_times": {"this_property": ["r²SCAN single point with band energies (10 atoms, 196 k-points, bands at 42 k-points): 30 s on 4 vCPUs (AMD EPYC).", "r²SCAN single point with band energies, 9 runs (10 atoms, 196 k-points): from 11 s (bands at 105 k-points) to 52 s (bands at 320 k-points) on 16 vCPUs (AMD EPYC), summing to 5.5 min.", "BoltzTraP2, band interpolation and Boltzmann transport, 5 runs (10 atoms): from 3 s (4 bands, 42 irreducible k-points) to 15 s (5 bands, 1,507 irreducible k-points) on 4 vCPUs (AMD EPYC), summing to 32 s.", "Together these used 91 vCPU-minutes."]}}